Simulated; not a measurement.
{"formula": "CaCoN", "space_group": "P4/mmm", "property": "orbital make-up of the electronic states", "method": {"name": "r²SCAN, with Löwdin's projections of the states", "program": "our DFT code", "known_error": "In our tests on 61 crystals, our DFT code and VASP agreed within 0.05 eV on a centre and 1 point on a share nine times in ten, but another choice of orbitals often changes a share by 10 to 60% of itself, and typically moves a centre by 0.1 eV, or by 0.3 for an early metal's d and 0.7 for a metal's p."}, "notes": ["Our DFT code projects the states on free atoms' orbitals, made orthogonal by Löwdin's method, and our own script averages over energy, so counts and shares are approximate.", "A shell's centre is the mean energy of the middle 80% of its filled states, over all its element's atoms, and its marks are the means around their 10% and 90% points. Its count includes its share of the bonds, so a formally empty shell has one too.", "What a shell has below the lowest energy that is counted, as in the 2s bands of N, O and F, is left out, so its count can be short.", "Energies are from the valence-band top, and states are counted down to −12 eV. A shell may have gaps between its marks, so its centre is a mean and needn't be a level. Weight in a distant band can pull a mark far out, and the centre too.", "The shares of the highest filled and the lowest empty state are means over any states that are degenerate with them. Those within 0.3 eV can differ, since a flatter band nearby can outweigh that state.", "The rest of the states lies in shells that aren't named, such as most elements' outer s, or in no orbital, as between the atoms. Most metals' empty p shells aren't projected on, so their neighbours' counts and shares take in part of that weight.", "The empty d shell of Ca is projected on for the shares, and not for the counts.", "The d shell of Ca is wide enough to take in part of the neighbours' states, so its weight in the filled states can be too high.", "The remaining notes are on the crystal's structure and ground state.", "r²SCAN can choose the wrong magnetic order, or give one to a crystal that really has none."], "caution": "The crystal's structure or ground state is in some doubt; see the notes after the results.", "values": {"filled_shells": {"Co 3d": {"electrons_per_atom": 7.7, "centre_eV": -2.11, "lower_mark_eV": -5.0, "upper_mark_eV": -0.6}, "N 2p": {"electrons_per_atom": 4.5, "centre_eV": -4.09, "lower_mark_eV": -6.1, "upper_mark_eV": -1.8}}, "shares_within_0.3_eV_of_the_valence_band_top_percent": {"Co 3d": 89, "N 2p": 3, "Ca 3d": 3, "the rest": 5}, "shares_within_0.3_eV_of_the_conduction_band_bottom_percent": {"Ca 3d": 44, "Co 3d": 34, "N 2p": 5, "the rest": 16}, "shares_of_the_highest_filled_state_percent": {"Co 3d": 53, "N 2p": 16, "Ca 3d": 1, "the rest": 30}, "shares_of_the_lowest_empty_state_percent": {"Ca 3d": 71, "Co 3d": 17, "N 2p": 3, "the rest": 10}}, "structure": {"cell": {"a": 3.574, "c": 3.528}, "sites": [["Ca", "1a", 0, 0, 0], ["Co", "1d", 0.5, 0.5, 0.5], ["N", "1c", 0.5, 0.5, 0]], "relaxed_in": "r²SCAN", "starting_structure": "a calculated one from the Alexandria database"}, "ground_state": {"method": "r²SCAN", "program": "our DFT code", "energy_above_hull_meV_per_atom": 23, "magnetic_order": "antiferromagnetic"}, "notes_on_the_results": {"notes": ["The remaining notes are on the crystal's structure and ground state.", "The crystal lies 23 meV per atom above another structure of this formula, one built by analogy with a form of CaNiN, in space group P4_2/mmc.", "Calculated moments can open a gap as narrow as this crystal's in one that is really a metal, as r²SCAN's do in TaSe₂, though a real gap may also be wider."]}, "run_times": {"this_property": ["Our DFT code, r²SCAN single point with density of states, 2 runs (6 atoms, 8×8×8 k-mesh, 16×16×16 k-mesh for the density of states, spin-polarised): 12 to 13 s each on 16 vCPUs (AMD EPYC).", "Of these, the runs added for the analysis of the shells (methods run: r²SCAN) used 3.2 vCPU-minutes.", "Of these, the runs added for the analysis of the band edges (methods run: r²SCAN) used 3.5 vCPU-minutes.", "A calculation may also rest on runs that weren't added for it."]}}